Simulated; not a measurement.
{"formula": "MgCdSe2", "space_group": "P3m1", "property": "Raman spectrum", "method": {"name": "harmonic modes at Γ, from force constants by displacements in r²SCAN+rVV10, and Born charges and Raman tensors by perturbation theory in r²SCAN, with Placzek's formula for a powder's areas at 532 nm and 300 K, off resonance", "program": "The DFT code, with our own scripts for the modes, their symmetries and their areas", "known_error": "In our tests on 40 insulators, half of 110 measured Raman lines were met within 1.4%, and nine in ten within 7%; the line of largest area was the one that is measured strongest in 8 of 10 crystals (whose spectra we took from memory), and no efficiency was set against a measured one."}, "notes": ["Strongest means of largest area. Widths aren't calculated, and a narrow line may stand taller.", "Only a few kinds of bond are examined in naming a mode's motion, so it may also stretch others.", "Stability away from Γ wasn't calculated.", "The remaining notes are on the crystal's structure and ground state.", "The gap in r²SCAN+rVV10 is typically 20 to 30% too narrow, by our tests."], "caution": "Some of these results are doubtful; see the notes after them.", "values": {"lines_allowed_by_symmetry": 6, "strongest_line_cm-1": 179, "strongest_line_percent_of_area": 41, "strongest_line_efficiency_1e-9_per_cm_per_sr": 44, "total_efficiency_1e-9_per_cm_per_sr": 110, "lines": [{"frequency_cm-1": 44, "symmetry": "E", "area_percent_of_strongest": null, "kinetic_energy_and_motion": "Se 61%, Cd 24%, Mg 15%"}, {"frequency_cm-1": 148, "symmetry": "A1", "area_percent_of_strongest": 41, "kinetic_energy_and_motion": "Se 50%, Cd 45%"}, {"frequency_cm-1": 172, "symmetry": "E", "area_percent_of_strongest": 77, "kinetic_energy_and_motion": "Se 62%, Cd 38%; stretches Cd–Se"}, {"frequency_cm-1": 179, "symmetry": "A1", "area_percent_of_strongest": 100, "kinetic_energy_and_motion": "Se 83%, Cd 16%; stretches Cd–Se"}, {"frequency_cm-1": 273, "symmetry": "E", "area_percent_of_strongest": 18, "kinetic_energy_and_motion": "Mg 77%, Se 23%; stretches Mg–Se"}, {"frequency_cm-1": 278, "symmetry": "A1", "area_percent_of_strongest": 8, "kinetic_energy_and_motion": "Mg 86%; stretches Mg–Se"}], "optical_modes_by_where_symmetry_allows_them": {"Raman and infrared": "3A1 + 3E"}, "mean_electronic_permittivity": 5.16}, "structure": {"cell": {"a": 4.262, "c": 6.922}, "sites": [["Mg", "1a", 0, 0, 0], ["Cd", "1b", "1/3", "2/3", 0.4932], ["Se", "1a", 0, 0, 0.6285], ["Se", "1b", "1/3", "2/3", 0.1111]], "relaxed_in": "r²SCAN+rVV10", "starting_structure": "a calculated one from the Open Quantum Materials Database"}, "ground_state": {"method": "r²SCAN+rVV10", "program": "dft", "energy_above_hull_meV_per_atom": 13, "magnetic_order": "none"}, "notes_on_the_results": {"notes": ["Its lines under 50 cm⁻¹ aren't counted among the strongest, in the shares or in the efficiencies. They lie close to the laser's own line, and their areas go nearly as the inverse square of an unsure frequency. As calculated, and in percent of the strongest line above 50 cm⁻¹, the area is 707 at 44 cm⁻¹.", "The line at 172 cm⁻¹ is 77% as strong as the strongest, so the calculation's error could make them change places.", "In the vibration at 179 cm⁻¹, with the largest move of an atom taken as 0.1 Å, the first-order changes of length include +0.02 to +0.04 Å for Mg–Se (2.57 to 2.58 Å long) and −0.14 to 0.00 Å for Cd–Se (2.63 to 2.64 Å long).", "For the three strongest lines above 50 cm⁻¹, the sites with at least 15% of the kinetic energy are: Se2 (73%) and Cd (16%) in the A1 line at 179 cm⁻¹; Se1 (62%) and Cd (38%) in the E line at 172 cm⁻¹; Se1 (50%) and Cd (45%) in the A1 line at 148 cm⁻¹. An element's sites are numbered in the structure's order.", "With a least direct gap of only 1.90 eV in r²SCAN+rVV10, the Raman strengths are rough, and in our test a gap of 1.2 eV gave ZnO the wrong strongest line. They grow fast as a gap narrows, so any error in the gap shows in them, and a laser of 2.33 eV that is near the real gap, or above it, gives other strengths, by resonance.", "Polar modes are given at their transverse frequencies, with only the Raman area that is scattered within about 15 cm⁻¹ of those. Their longitudinal and oblique waves scatter at other frequencies, up to 317 cm⁻¹, and are left out of the lines, the total and the shares."]}, "run_times": {"this_property": ["r²SCAN+rVV10 finite-difference Γ-point phonons with their ground state (4 atoms, 196 k-points): 18 s on 16 vCPUs (AMD EPYC).", "r²SCAN DFPT permittivity and Born charges with their ground state (4 atoms, 196 k-points, further k-points of its own for the field's response): 46 s on 4 vCPUs (AMD EPYC).", "r²SCAN DFPT Raman tensors and χ⁽²⁾ with their ground state (4 atoms, 144 k-points, 486-point k-mesh for the density and further k-points of its own for the field's response): 76 s on 16 vCPUs (AMD EPYC).", "Together these used 28 vCPU-minutes."]}}